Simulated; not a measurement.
{"formula": "HoFe4Al8", "space_group": "I4/mmm", "property": "magnetic moments under pressure", "method": {"name": "r²SCAN, from cells of slightly less and more volume with the shape and atoms relaxed, at 0 K", "program": "our DFT code", "known_error": "In our tests of r²SCAN on three strongly magnetic metals, the net moment's fall with pressure was within 12% of the measured one in two of them, but three times too small in YFe₂, and in 29 crystals whose d ln m/d ln V was 1 or more, another meta-GGA found no magnetic order in half, and typically differed by a factor of two in the rest; none of those tests used our PAW files with 4f in the core."}, "notes": ["The remaining notes are on the crystal's structure and ground state.", "Ho is calculated as trivalent, with its 4f electrons held in the core, so their moment and levels are left out. Its PAW file is pslibrary's, regenerated with an added f projector that was set by agreement with VASP.", "r²SCAN can give a metal moments that are too large, or that the real one lacks, and can choose the wrong order."], "values": {"log_moment_slope_with_log_volume": 1.54, "hydrostatic_bulk_modulus_GPa": 119}, "structure": {"cell": {"a": 8.696, "c": 4.993}, "sites": [["Ho", "2a", 0, 0, 0], ["Fe", "8f", 0.25, 0.25, 0.25], ["Al", "8i", 0.3411, 0, 0], ["Al", "8j", 0.2781, 0.5, 0]], "relaxed_in": "r²SCAN", "starting_structure": "a calculated one from the Materials Project"}, "ground_state": {"method": "r²SCAN", "program": "our DFT code", "energy_above_hull_meV_per_atom": 0, "magnetic_order_without_4f_moments": "ferromagnetic"}, "notes_on_the_results": {"notes": ["With 2% less and more volume (steps of 0.02 in ln V), and the shape and atoms relaxed, in the same magnetic order, the pressure changes by +2.50 and −2.28 GPa, which is a bulk modulus of 119 GPa. Each 1% of volume changes a by 0.33% and c by 0.34%.", "The integral of the spin density's size, which is 0.74 μB per atom, changes by −2.99% when squeezed and by +3.15% when stretched, so d ln m/d ln V is 1.54. The net moment changes by −0.209 and +0.209 μB per formula unit."]}, "run_times": {"this_property": ["Our DFT code, r²SCAN relaxation in a fixed cell, 5 runs (13 atoms, 500 k-points, spin-polarised): from 18 s (2 steps) to 27 s (3 steps) on 16 vCPUs (AMD EPYC), summing to 1.9 min."]}}